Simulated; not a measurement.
{"property": "XPS core-level shifts at a defect", "host": "wurtzite GaN", "formula": "GaN", "space_group": "P6_3mc", "defect": "an interstitial Li", "symbol": "Li_i(+1)", "charge": 1, "series": ["Core-level shifts of Li in wurtzite GaN", "Core-level shifts of the host's atoms around an interstitial guest in wurtzite GaN"], "method": "Every value is calculated by DFT, and not measured, in the plane-wave PAW program VASP 6.6.1. The cell has 156 sites, on a lattice from r²SCAN in our DFT code, with one mean-value k-point, a cutoff of 410 eV, a finer grid for the density than usual and the PAW files Ga_d_GW, Li_GW and N. The start is the lowest state of this charge in an earlier search of many sites, shapes and spins, in r²SCAN and HSE06. Its relaxation is in the meta-GGA r²SCAN, as a closed shell. That state's bonds, charges and core levels are used to choose at most three atoms, within 5.5 Å of the defect. On that structure, r²SCAN, the screened hybrid HSE06 and the GGA PBEsol give each one's binding energy as the difference of two total energies (ΔSCF), without and with a whole core hole. Its electron leaves the cell, the valence electrons relax, and the atoms and the other core electrons are held. The hole has no spin, and there is no spin–orbit coupling. Such an energy holds a constant of the PAW file, so only its shift is given, from a reference in the same supercell. Our own code aligns each cell with the perfect one by its far atoms' core levels, and takes out the potential of a charged defect's images, as Kumagai and Oba's point charges (Phys. Rev. B 89, 195205) in the crystal's calculated static permittivity. Bader charges are from critic2, with the smooth valence density summed in the whole density's basins, so they can differ from all-electron ones. The warm-ups start from neutral atoms' density, which in a charged cell draws a harmless warning from VASP's mixer (BRMIX).", "definitions": "A positive shift is to a higher binding energy. It's that between two peaks of one sample, with one Fermi level, in the limit of few defects. A defect that moves the Fermi level also moves all the peaks together, which isn't counted. A charged defect's own potential is counted, with no screening by free carriers or by a nearby defect of the other sign. The initial-state part is from the Kohn–Sham core level in the ground state, and the screening part is the rest, which is negative where the electrons screen the hole better than at the reference. The final state is the one that an SCF with a closed shell reached, and there are no satellites, widths or intensities. Few atoms lie beside a dilute defect, so a shift doesn't show that its peak could be seen. A small v is a vacancy.", "lab_check": "This method missed its lab check, whose mark was a mean miss of 25%. On 36 shifts of a host's atom with one or two known bonds changed, r²SCAN's mean miss was 0.63 eV, or 56% of the measured shifts' mean size (59% in HSE06 and 52% in PBEsol). Of the 34 that were measured at 0.3 eV or more, it gave 33 the right sign and 1 almost no shift, but it gave the smaller shift of Si–H in silicon the wrong sign. All are lines of O, C, Si, Ge or As, so no metal's line was checked, and none was measured at a lone defect in a bulk crystal. They are of the same bond at a surface, at an interface or in a film, where its strain, screening and charge differ. Our shift was too large in 13 of the 14 where our defect was charged (mostly O–H), and too small in 15 of the 22 where it was neutral. On 6 shifts between two forms of a guest, mostly in heavily doped or implanted samples, r²SCAN's mean miss was 2.55 eV (89%), with every sign right. Most of that miss is from two shifts in SiO₂ between forms of opposite charge, which it made about 2.5 times too large.", "known_error": "In our tests in r²SCAN, a cell about twice as large moved 35 shifts at 16 charged defects by a mean 0.02 eV (1.5% of their mean size) and at most 0.08, and 12 shifts at 6 neutral ones by a mean 0.04 eV (6%) and at most 0.15, at a deep defect in silicon. A cutoff of 600 eV with harder PAW files for the light elements moved 20 shifts by a mean 0.01 eV (0.7%). Like atoms' core levels in the perfect cells differ by up to 0.04 eV, and mostly by under 0.01, so a shift of under 0.1 eV means little. Searching 61 defects again, with three times the random moves, found a lower state at 7 of their 183 stable charges (4%).", "lines": [{"line": "Li 1s", "atom": "Li1", "which": "the defect's own Li", "neighbours_in_r²SCAN": "3 N at 1.95 Å and 6 Ga at 2.32 to 2.40 Å", "Bader_charge_in_r²SCAN_e": 0.81, "against": "the line of Li_Ga(-2) in the same crystal", "shift_eV": {"r²SCAN": 3.95, "HSE06": 3.99, "PBEsol": 3.73}, "agreement_between_methods": "The three methods agree on the sign. They span 0.26 eV, or 7% of their mean size.", "parts_in_r²SCAN_eV": {"initial_state": 4.41, "screening": -0.46}, "alignment_and_images_included_in_r²SCAN_eV": 1.09, "reference_sites_in_r²SCAN": [{"neighbours": "4 N at 2.03 to 2.04 Å", "Bader_charge_e": 0.83}]}, {"line": "N 1s", "atom": "N2", "which": "the N whose bonds the defect changes most, or one of several such, which is on or near a site of its own, 1.9 Å from the nearest part of the defect", "neighbours_in_r²SCAN": "1 Li at 1.95 Å and 4 Ga at 1.97 to 2.01 Å", "Bader_charge_in_r²SCAN_e": -1.66, "against": "the line of N in the perfect crystal", "shift_eV": {"r²SCAN": 0.57, "HSE06": 0.59, "PBEsol": 0.55}, "agreement_between_methods": "The three methods agree on the sign. They span 0.04 eV, or 7% of their mean size.", "parts_in_r²SCAN_eV": {"initial_state": 0.62, "screening": -0.05}, "alignment_and_images_included_in_r²SCAN_eV": 0.33, "reference_sites_in_r²SCAN": [{"neighbours": "4 Ga at 1.95 Å", "Bader_charge_e": -1.61}]}, {"line": "Ga 2p", "atom": "Ga7", "which": "the Ga whose bonds the defect changes most, or one of several such, which is on or near a site of its own, 2.3 Å from the nearest part of the defect", "neighbours_in_r²SCAN": "4 N at 1.89 to 2.01 Å and 1 Li at 2.32 Å", "Bader_charge_in_r²SCAN_e": 1.57, "against": "the line of Ga in the perfect crystal", "shift_eV": {"r²SCAN": 0.63, "HSE06": 0.65, "PBEsol": 0.62}, "agreement_between_methods": "The three methods agree on the sign. They span 0.03 eV, or 5% of their mean size.", "parts_in_r²SCAN_eV": {"initial_state": 0.69, "screening": -0.06}, "alignment_and_images_included_in_r²SCAN_eV": 0.33, "reference_sites_in_r²SCAN": [{"neighbours": "4 N at 1.95 Å", "Bader_charge_e": 1.61}]}], "structure_in_r²SCAN": {"shape": "One Li lies between the sites, with 3 N at 1.95 Å and 6 Ga at 2.32 to 2.40 Å.", "largest_force_eV_per_Å": 0.02, "triplet_above_the_closed_shell_at_this_structure_and_k_point_eV": 3.14, "nearest_and_most_shifted_atoms": {"columns": "atom, x, y and z (Å from the defect's middle), Bader charge (e), and initial-state shift (eV; Ga 2p, Li 1s and N 1s) from its own site in the perfect crystal, or for one of the defect's own atoms from its reference", "rows": ["Li1 0.000 0.000 0.000 +0.81 +4.41", "N2 1.563 0.902 0.732 -1.66 +0.62", "N3 -1.564 0.903 0.732 -1.66 +0.62", "N4 -0.001 -1.807 0.732 -1.66 +0.62", "Ga5 1.676 0.967 -1.276 +1.57 +0.69", "Ga6 -1.677 0.967 -1.276 +1.57 +0.69", "Ga7 -0.001 -1.936 -1.276 +1.57 +0.69", "Ga8 1.654 -0.958 1.449 +1.58 +0.61", "Ga9 0.000 1.913 1.450 +1.58 +0.62", "Ga10 -1.658 -0.957 1.446 +1.58 +0.61", "N11 0.000 1.821 -1.825 -1.62 +0.54", "N12 -1.579 -0.913 -1.825 -1.62 +0.54", "N13 1.578 -0.913 -1.826 -1.62 +0.54", "N14 3.201 -1.851 0.753 -1.61 +0.37", "N15 0.000 3.700 0.756 -1.61 +0.37", "N16 -3.204 -1.852 0.753 -1.61 +0.37"]}, "references": {"Li_Ga(-2)": "One Li lies on a 4-fold site of Ga, with 4 N at 2.03 to 2.04 Å."}, "primitive_cell_Å": ["3.1839 0.0000 0.0000", "-1.5920 2.7574 0.0000", "0.0000 0.0000 5.1846"], "supercell_matrix": [[3, -1, 1], [-2, -3, 2], [1, -2, -2]], "nearest_image_Å": 12.6}, "run_times": ["r²SCAN relaxation in VASP, with core levels and a triplet's single point, 2 runs (156 to 157 atoms): 1,032 to 1,240 s each on 16 vCPUs (AMD EPYC, Intel Xeon).", "r²SCAN relaxation of the perfect cell in VASP, with core levels (156 atoms): 701 s on 16 vCPUs (AMD EPYC).", "r²SCAN single point in VASP, and its Bader charges in critic2, 3 runs (156 to 157 atoms): 462 to 605 s each on 16 vCPUs (AMD EPYC, Intel Xeon).", "r²SCAN single points without a core hole and with each, in VASP, from a semilocal warm-up, 4 runs (156 to 157 atoms): 970 to 2,114 s each on 16 vCPUs (AMD EPYC).", "HSE06 single point without a core hole, in VASP, from a semilocal warm-up, 3 runs (156 to 157 atoms): 2,561 to 3,015 s each on 16 vCPUs (AMD EPYC, Intel Xeon).", "HSE06 single point with a core hole, in VASP, from a semilocal warm-up, 6 runs (156 to 157 atoms): 1,786 to 3,828 s each on 16 vCPUs (AMD EPYC, Intel Xeon).", "PBEsol single points without a core hole and with each, in VASP, from a semilocal warm-up, 4 runs (156 to 157 atoms): 486 to 1,604 s each on 16 vCPUs (AMD EPYC).", "PBEsol single point without a core hole, in VASP, from a semilocal warm-up (156 atoms): 181 s on 16 vCPUs (Intel Xeon)."]}